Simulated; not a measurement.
{"formula": "Ba3Mn2WO9", "space_group": "P-3m1", "property": "relaxed structure and formation energy", "method": {"name": "r²SCAN", "program": "dft", "known_error": "On oxides and halides in our tests, it missed measured formation enthalpies by 0.07 eV per atom and volumes by 1% on average. Its competing phases and elements may have used any of our builds. Put on one zero, their energies agreed within 0.13 meV per atom in nine of ten, but about one magnetic run in fifty ended in another state."}, "notes": ["A learned potential took the relaxation's first steps, and DFT finished it. No distortion of lower symmetry was looked for, except any that an order of spins or orbitals brings, so the crystal may be unstable against one.", "The values with spin–orbit coupling rest on a further run, with no atom moved and the spins started along c. All the others leave it out.", "The hull is built from a list of measured and predicted phases of these elements, in the same method. Most of those were relaxed by a learned potential and then loosely by DFT, which in a few left the potential's cell as it was.", "In our tests the cohesive energies of 22 transition metals missed by 0.4 eV per atom on average, and a compound carries its elements' errors in proportion.", "The states at the Fermi level are averaged over about 0.1 eV.", "A label such as Ba1 counts that element's sites, in the structure's order.", "Our list of phases has no other structure of this formula, so none was compared.", "Without a U, r²SCAN can turn an insulating oxide or halide with moments into a metal.", "r²SCAN can give a metal moments that are too large, or that the real one lacks, and can choose the wrong order."], "caution": "Some of these results are doubtful; see the notes after them.", "structure": {"cell": {"a": 5.689, "c": 7}, "sites": [["Ba", "1a", 0, 0, 0], ["Ba", "2d", "1/3", "2/3", 0.325], ["Mn", "2d", "1/3", "2/3", 0.8467], ["W", "1b", 0, 0, 0.5], ["O", "3e", 0.5, 0, 0], ["O", "6i", 0.1602, 0.8398, 0.6587]], "relaxed_in": "r²SCAN", "before_relaxation": {"source": "a calculated one from the Alexandria database", "space_group": "P-3m1", "cell": {"a": 5.791, "c": 7.131}, "sites": [["Ba", "1a", 0, 0, 0], ["Ba", "2d", "1/3", "2/3", 0.3234], ["Mn", "2d", "1/3", "2/3", 0.8446], ["W", "1b", 0, 0, 0.5], ["O", "3e", 0.5, 0, 0], ["O", "6i", 0.1601, 0.8399, 0.6584]]}}, "values": {"formation_energy_eV_per_atom": -2.729, "energy_above_hull_meV_per_atom": 7, "cohesive_energy_eV_per_atom": 5.8, "band_gap_eV": 0.0, "states_at_fermi_level_per_eV_per_atom": 0.03, "unenhanced_sommerfeld_coefficient_mJ_per_K2_per_mol_of_atoms": 0.06, "density_g_per_cm3": 7.19, "volume_Å3_per_atom": 13.08, "magnetic_order": "ferromagnetic", "kind_of_order_is_decided_in_this_method": true, "net_moment_μB_per_formula_unit": 8.0, "formation_energy_with_spin_orbit_eV_per_atom": -2.725, "band_gap_with_spin_orbit_eV": 0.0, "states_at_fermi_level_with_spin_orbit_per_eV_per_atom": 0.03, "dimensions_of_bonding": 3, "is_polar": false, "nearest_neighbours_Å": {"W–O": 1.93, "Mn–O": 1.96, "Ba–O": 2.81}, "neighbours": {"Ba1": "12 O (6 at 2.84 and 6 at 2.86 Å) [BaO₁₂ cuboctahedron]", "Ba2": "12 O (3 at 2.81, 6 at 2.85 and 3 at 2.89 Å) [BaO₁₂ cuboctahedron]", "Mn": "6 O (3 at 1.96 and 3 at 2.15 Å) [MnO₆ octahedron, angles 87 to 93°]", "W": "6 O at 1.93 Å [WO₆ octahedron]", "O1": "2 Mn at 1.96 Å (180° apart) and 4 Ba (2 at 2.81 and 2 at 2.84 Å)", "O2": "1 W at 1.93 Å, 1 Mn at 2.15 Å (W–O–Mn 177°) and 4 Ba (2 at 2.85, 1 at 2.86 and 1 at 2.89 Å)"}, "shortest_distances_of_other_pairs_Å": {"Ba–Mn": 3.35, "Ba–W": 3.5, "Mn–Mn": 3.92, "Ba–Ba": 4.0}, "lowest_mixture_of_other_formulas": [{"formula": "Ba2MnWO6", "space_group": "Fm-3m", "share_of_atoms": 0.667, "formation_energy_eV_per_atom": -2.794}, {"formula": "BaMnO3", "space_group": "P6_3mc", "share_of_atoms": 0.333, "formation_energy_eV_per_atom": -2.62, "structure_is_from": "the Materials Project"}], "energy_above_that_mixture_meV_per_atom": 7}, "notes_on_the_results": {"notes": ["Through its 12 O, Ba1 shares faces with 6 Ba, 6 Mn and 2 W, and corners with 12 Ba. Through its 12 O, Ba2 shares faces with 6 Ba, 5 Mn and 3 W, and corners with 12 Ba. Through its 6 O, Mn shares faces with 8 Ba, and corners with 3 Mn (Mn–O–Mn 180°) and 3 W. Through its 6 O, W shares faces with 8 Ba, and corners with 6 Mn.", "The formation energy is relative to bcc Ba, antiferromagnetic δ-Mn (lower in r²SCAN than its usual form), bcc W and O₂ molecules.", "The Mn ions lie on a symmetry axis and, by a rough count from the net moment, may have their d level partly filled, and no run started from a Jahn–Teller distortion that alternates from ion to ion. So r²SCAN could have missed a gap that needs such a distortion, or an order of the orbitals or charges.", "It has no gap, as the valence and conduction bands overlap, by at least 0.32 eV.", "With spin–orbit coupling it has no gap, as the valence and conduction bands, of both spins together, overlap by at least 0.30 eV. Without it there is none, as they overlap by at least 0.32 eV. The two overlaps come from different k-points, so a change in them needn't all be the coupling's."]}, "run_times": {"relaxation_and_ground_state": ["The learned potential PET-OMat, first guess at the structure, which DFT may not use (15 atoms): 8 s on 4 vCPUs (Intel Xeon).", "r²SCAN single point, 2 runs (15 atoms, spin-polarised): 14 s (4×4×4 k-mesh) and 21 s (144 k-points, light settings) on 4 vCPUs (Intel Xeon).", "r²SCAN single point, 12 runs (spin-polarised): from 9 s (30 atoms, 72 k-points, light settings) to 58 s (60 atoms, 96 k-points, light settings) on 16 vCPUs, summing to 4.3 min.", "r²SCAN relaxation (15 atoms, 100 k-points, spin-polarised, 6 steps): 8 s on 16 vCPUs (AMD EPYC).", "r²SCAN single point (15 atoms, 144 k-points, spin-polarised, light settings): 44 s on 4 vCPUs (Intel Xeon).", "r²SCAN single point with band energies, 4 runs (15 atoms, 486 k-points, spin-polarised): from 14 s (bands at 6 k-points) to 39 s (bands at 396 k-points) on 16 vCPUs (AMD EPYC), summing to 92 s.", "r²SCAN single point with density of states (15 atoms, 100 k-points, 800-point k-mesh for the density of states, spin-polarised): 15 s on 16 vCPUs (AMD EPYC).", "r²SCAN+SOC single point with density of states (15 atoms, 100 k-points, 800-point k-mesh for the density of states): 91 s on 16 vCPUs (AMD EPYC).", "r²SCAN+SOC single point with band energies (15 atoms, 100 k-points, bands at 14 k-points): 11 s on 16 vCPUs (AMD EPYC).", "Together these used 2.2 vCPU-hours."]}}